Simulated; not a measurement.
{"step": "SiICH3* → SiCH3* + I*", "face": "tetragonal MoSi₂(110)", "about": "Part of a network of reactions for the thermal atomic layer deposition of MoSi2 on itself. The slab was cut from the crystal at rev-vdW-DF2's lattice (a = 3.215, c = 7.867 Å), and is 6.8 Å thick, with its lowest 50% of atoms held and Mo and Si outermost. In rev-vdW-DF2 its surface energy is 8% above that of the lowest face that was tried, (112), at chemical potentials midway between those of the film's equilibria with its two neighbouring solids. In rev-vdW-DF2's tests of this slab with Cl, CO and an adatom, a finer k-mesh than the energies' moved an energy of adsorption by up to 0.005 eV (0.2%), a wider cell (where the site was the same) by 0.007 eV (0.3%), and more held layers by 0.04 eV (2.1%), where the percentages are of those energies' mean size. The film is taken to be this form of the crystal, though it may grow in another, or be amorphous.", "method": "Plane-wave PAW DFT in our DFT code. rev-vdW-DF2 made the structures and vibrations, from starts that learned potentials proposed, and r²SCAN+rVV10, optB88-vdW and RPBE are single points on those structures. optB88-vdW is close kin to rev-vdW-DF2, so their agreement shows little, and RPBE has no dispersion, so it binds large fragments too weakly. A star marks what is adsorbed. Each fragment is alone in its cell on a clean face, where a film that grows is crowded and rough. Energies are electronic, with no zero-point energy unless they say so. The slab is Mo28Si56, with its lowest 42 atoms held, in a cell of 1.25 nm² by 25 Å, with a dipole correction. Its k-mesh is 2×2 shifted for structures and 3×3 for energies, which are extrapolated from a Gaussian smearing of 0.2 eV. Each energy had a search for lower electronic states. rev-vdW-DF2's also tested for a magnet, and the other methods have spin only where it found one. Wavenumbers are with the slab held still, so by the reduced mass the stretch of a bond to one of its atoms is too low, by up to about half where that atom is much the lighter. Reactants and products are each at their lowest found, and apart, from runs that aren't among those timed here. Atoms count as bonded within 1.22 times the sum of their covalent radii plus 0.1 Å, and hollows of different stacking aren't told apart.", "search": "The learned potential PET-MAD began 18 scans and 40 guesses with the bonds half made, and refined the lowest, which it also tried at 24 other places. Another learned potential climbed from 32 copies of the lowest tops. DFT tried 1 of the lowest paths, and a lower one may exist. Moves between sites and conformers are taken to be faster than the step. One calculator jumped between all these structures, which is the likely cause of any warning on its trajectory's energy.", "known_errors": ["Against 15 barriers of small molecules on Ru, Rh, Ir and NiAl, derived from measurements (three are those of functionals that match molecular beams, one of them RPBE), the mean absolute error was 0.41 eV (46% of the mean size) in rev-vdW-DF2, 0.50 (55%) in r²SCAN+rVV10, 0.35 (39%) in optB88-vdW and 0.16 (18%) in RPBE. On average rev-vdW-DF2 put the 7 from the gas 0.56 eV (77%) too low, the 5 splittings on the surface 0.29 eV (31%) too low and the 3 recombinations 0.28 eV (22%) too high. In rev-vdW-DF2, 29 differences between them of over 0.2 eV (0.87 on average) were 58% off, and 86% had the right sign. So rev-vdW-DF2 missed our pass mark (0.2 eV and 25%, with differences under 50% off and 85% right in sign). RPBE met it. Trends between faces are barely tested. No measured case had a halogen, a precursor or a large ligand, or was on Mo or a silicide.", "A random 162 steps were searched again on PET-MAD alone, about three times as hard and from another seed. In rev-vdW-DF2 its top was over 0.1 eV lower (about 14% of a typical barrier) in 24, and that much higher in 11. Only 10 of the lower ones were converged saddles that lead to the products, and those were at most 0.5 eV lower.", "As a test of the program alone, VASP made r²SCAN+rVV10 single points on the same structures for 1099 steps of smaller fragments without spin. Its barriers differed from our DFT code's by a mean 0.004 eV (0.6% of their mean size), and by at most 0.03."], "outcome": "The top is a saddle that was converged on DFT's forces, with a negative curvature along its mode. DFT relaxations from its two sides gave the structures before and after it. Those could stop at 0.05 eV/Å, so either may be a shelf and no true minimum.", "top_above_the_reactants_eV": {"rev-vdW-DF2": 0.01, "r²SCAN+rVV10": 0.02, "optB88-vdW": 0.01, "RPBE": 0.03, "range": "0.02 eV, of values near zero (0.01 eV without RPBE)"}, "reaction_energy_eV": {"rev-vdW-DF2": -0.46, "r²SCAN+rVV10": -0.59, "optB88-vdW": -0.47, "RPBE": -0.59, "range": "0.13 eV, 25% of their mean size (0.13 eV without RPBE)", "signs": "agree"}, "rates": {"about": "By transition-state theory, at kT/h over the highest in free energy of the top and the two sides, with no tunnelling, diffusion or count of equivalent paths. Where two fragments meet, a constant is per site, and is to be multiplied by both coverages. The adsorbate's atoms vibrate harmonically on a rigid slab, with imaginary modes and those under 50 cm⁻¹ raised to that, which understates the entropy of what is loosely bound.", "°C": [200, 300, 400], "forward": {"rev-vdW-DF2_zero_point_change_to_the_top_eV": -0.01, "rev-vdW-DF2_prefactor_over_the_top_at_300_°C_per_s": "3.0e+12", "log10_rate_constant_per_s": {"rev-vdW-DF2": [12.4, 12.5, 12.5], "r²SCAN+rVV10": [12.4, 12.4, 12.4], "optB88-vdW": [12.4, 12.5, 12.5], "RPBE": [12.2, 12.3, 12.3], "range": [0.2, 0.2, 0.2], "range_without_RPBE": [0.0, 0.1, 0.1]}}, "backward": {"rev-vdW-DF2_zero_point_change_to_the_top_eV": -0.01, "rev-vdW-DF2_prefactor_over_the_top_at_300_°C_per_s": "8.7e+11", "log10_rate_constant_per_s": {"rev-vdW-DF2": [7.0, 7.9, 8.5], "r²SCAN+rVV10": [5.6, 6.7, 7.5], "optB88-vdW": [6.9, 7.8, 8.4], "RPBE": [5.5, 6.6, 7.4], "range": [1.5, 1.3, 1.1], "range_without_RPBE": [1.4, 1.2, 1.0]}}}, "in_rev-vdW-DF2": {"apart": {"SiICH3*": "Si to 1 Mo and 1 Si; I to 1 Mo", "SiCH3*": "Si to 2 Mo and 2 Si", "I*": "I to 1 Mo"}, "along_the_path": {"before": {"eV_against_the_top_on_the_structures_mesh": -0.01, "parting_Si5–I6_Å": 2.79, "bonded": "Si to 1 Mo and 1 Si; I to 1 Mo"}, "top": {"eV_against_the_top_on_the_structures_mesh": 0.0, "parting_Si5–I6_Å": 2.96, "bonded": "Si to 1 Mo and 2 Si; I to 1 Mo"}, "after": {"eV_against_the_top_on_the_structures_mesh": -0.33, "parting_Si5–I6_Å": 3.91, "bonded": "Si to 2 Mo and 2 Si; I to 1 Mo"}}, "at_the_top": {"bonds_to_the_slab_Å": {"Si5–Si(s)": [2.32, 2.81], "Si5–Mo(s)": [2.48], "I6–Mo(s)": [2.87]}, "own_bonds_Å": {"C1–H2": 1.1, "C1–H3": 1.1, "C1–H4": 1.1, "C1–Si5": 1.9, "Si5–I6": 2.96}, "bader_charge_e": -0.25, "bader_charges_e": {"C1": -0.7, "H2": 0.03, "H3": 0.03, "H4": 0.03, "Si5": 0.76, "I6": -0.4}, "work_function_eV": {"clean": 4.45, "with_it": 4.44}, "d_band_centre_of_the_bonded_atoms_when_clean_eV": -0.11, "largest_move_of_a_slab_atom_Å": 0.27, "wavenumbers_cm-1": "13 47 56 93 105 130 140 209 266 668 728 750 1207 1388 1391 2939 3016 3038", "structure_Å": "C1 0.00 0.00 3.40; H2 -0.81 -0.73 3.55; H3 -0.42 1.01 3.31; H4 0.67 -0.03 4.27; Si5 1.04 -0.41 1.87; I6 1.63 -3.18 2.71; Si(s) -0.40 1.16 0.04; Si(s) 0.36 -1.58 -0.02; Mo(s) 2.23 0.64 -0.03; Mo(s) 1.39 -3.90 -0.06"}}, "doubts": ["Some of these results are doubtful; see the notes after them."], "notes_on_the_results": {"doubts": ["On a rigid slab the saddle has no imaginary mode, so its lowest one is left out of the rates."]}, "run_times": ["a search for a fragment's poses with the learned potential PET-MAD (90 atoms): 578 s on 16 vCPUs (AMD EPYC).", "a search for a step's saddles with the learned potential PET-MAD (90 atoms): 1,007 s on 16 vCPUs (AMD EPYC).", "rev-vdW-DF2 search for a saddle and its ends in our DFT code, with the learned potential PET-MAD choosing the steps (90 atoms): 493 s on 16 vCPUs (Intel Xeon).", "rev-vdW-DF2 relaxation of a slab in our DFT code (84 atoms): 23 s on 16 vCPUs (AMD EPYC).", "rev-vdW-DF2 single point on a slab in our DFT code, with a search for lower electronic states, 3 runs (84 to 90 atoms): 23 to 409 s each on 16 vCPUs (AMD EPYC, Intel Xeon).", "r²SCAN+rVV10 single point on a slab in our DFT code, with a search for lower electronic states, 2 runs (84 to 90 atoms): 89 to 161 s each on 16 vCPUs (AMD EPYC).", "optB88-vdW single point on a slab in our DFT code, with a search for lower electronic states, 2 runs (84 to 90 atoms): 34 to 51 s each on 16 vCPUs (AMD EPYC).", "RPBE single point on a slab in our DFT code, with a search for lower electronic states, 2 runs (84 to 90 atoms): 37 to 102 s each on 16 vCPUs (AMD EPYC, Intel Xeon).", "searches for saddles and their ends with a learned potential, and not DFT (90 atoms): 26 s on one shared H100.", "rev-vdW-DF2 force constants of an adsorbate by finite differences in our DFT code (90 atoms): 1,385 s on 16 vCPUs (Intel Xeon)."]}